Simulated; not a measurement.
{"formula": "TiGeTe4", "space_group": "Cmc2_1", "property": "refractive index and optical absorption", "method": {"name": "r²SCAN+rVV10 by independent particles, moved to HSE06's gap, without excitons, local fields, phonons or spin–orbit coupling", "program": "dft", "known_error": "In our tests on 54 crystals with direct gaps over 1.2 eV, it missed the refractive index measured below the gap by 3% on average, while Abbe numbers were about a quarter too high, and absorption near the edge was often only half the measured."}, "notes": ["Local fields would lower the index and the absorption most for light polarised perpendicular to its layers. In our tests on four layered semiconductors, that index less the one within the layers was 0.2 to 0.6 too high, so a large birefringence may be half the real one, and a small one many times too small or of the wrong sign. If p, d or f levels of Te form a band edge, spin–orbit coupling mixes them, which can brighten a weak or forbidden transition, though not one that parity forbids, and can shrink the spread between polarisations.", "Coordinates of k are in the reciprocal axes of the conventional cell."], "caution": "Some of these results are doubtful; see the notes after them.", "structure": {"cell": {"a": 3.906, "b": 16.006, "c": 10.859}, "sites": [["Ti", "4a", 0, 0.1544, 0], ["Ge", "4a", 0, 0.2696, 0.1838], ["Te", "4a", 0, 0.1206, 0.7272], ["Te", "4a", 0, 0.2254, 0.4241], ["Te", "4a", 0, 0.3952, 0.6853], ["Te", "4a", 0, 0.4754, 0.4659]], "relaxed_in": "r²SCAN+rVV10", "starting_structure": "a calculated one, made by putting other elements into a structure from the Materials Project or the Crystallography Open Database and relaxing it with the learned potential PET-OMat"}, "values": {"refractive_index_at_long_wavelengths": 3.97, "electronic_permittivity": 15.7, "refractive_index_at_589_nm": 4.38, "refractive_index_at_589_nm_by_polarisation": {"along a": 4.14, "along b": 3.86, "along c": 5.05}, "birefringence_at_long_wavelengths": 0.655, "birefringence_at_589_nm": 1.194, "abbe_number": null, "onset_of_direct_absorption_at_1_per_μm_eV": 0.99, "onset_above_band_gap_eV": 0.26, "onset_of_direct_absorption_at_10_per_μm_eV": 1.37, "direct_absorption_at_589_nm_per_μm": 24, "efficiency_of_an_ideal_solar_cell_0.5_μm_thick_by_direct_absorption_percent": 20.7}, "ground_state": {"method": "r²SCAN+rVV10", "program": "dft", "energy_above_hull_meV_per_atom": 8, "magnetic_order": "none"}, "notes_on_the_results": {"notes": ["Every transition is moved up by 0.41 eV, which makes the least direct gap 0.86 eV, as in HSE06. The band gap in HSE06 is 0.73 eV, and without phonons nothing is absorbed between the two.", "The transition across r²SCAN+rVV10's least direct gap, at the zone-boundary point k = (0, 1, 0), is forbidden or nearly so: its Kane energy 2|p|²/m is under 0.01 eV. The first transition at that point whose mean Kane energy is 1 eV or more lies 0.63 eV higher.", "Some polarisation reaches 1 per μm at 0.94 eV, and at 1.19 eV all of them do, a spread of 0.25 eV. By axis, it is first reached at 0.99 eV along a, 1.19 eV along b and 0.94 eV along c.", "Up to 8 eV, the mean ε₂, smoothed, has a peak of 20 at 2.9 eV.", "Light of 589 nm lies above the direct gap, so the index there is the real part of a complex one, which we haven't tested and which can change fast with the wavelength. The mean index doesn't rise from 656 nm to 486, where it is 4.58 and 4.52, so it has no Abbe number.", "Sunlight (AM1.5G) offers 58.7 mA/cm² above the band gap of 0.73 eV, of which a film 500 nm thick on a mirror, with no reflection at its front, absorbs 49.7 by direct transitions. With only the radiative loss of a perfect absorber with that gap, a film's efficiency would be 20.7%.", "Spin–orbit coupling, which is left out, narrows the least direct gap by 0.17 eV, and may move the onsets by as much.", "The onsets share the error of HSE06's gap. In our tests on 27 semiconductors to which it gave under 1 eV, HSE06 missed the measured gap by 0.2 eV on average.", "The remaining notes are on the crystal's structure and ground state.", "In r²SCAN+rVV10, a gap as narrow as this crystal's is often half the real one, or less."]}, "run_times": {"this_property": ["HSE06 single point with band energies (12 atoms, 81 k-points, bands at 8 k-points): 97 s on 16 vCPUs (AMD EPYC).", "HSE06 single point (12 atoms, 81 k-points): 4.1 min on 16 vCPUs (AMD EPYC).", "r²SCAN+rVV10 single point with independent-particle optics, 2 runs (12 atoms, 120 k-points): 80 s (1 k-point for the optics, 26 empty bands) and 16 min (71 empty bands) on 4 vCPUs (AMD EPYC).", "Together these used 2.7 vCPU-hours."]}}